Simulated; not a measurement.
{"formula": "Rb2ZnCoF6", "space_group": "Fm-3m", "property": "magnetic ground state among collinear orders", "method": {"name": "r²SCAN+U (U = 2.3 eV on Co)", "program": "dft", "known_error": "On oxides and halides with a U in our tests, it told rightly whether a magnet has a net moment or is an antiferromagnet in 158 of 184, missed measured ordered moments by 0.3 μB on average, and gave an order to 10 of 11 that really have none. Its competing phases and elements may have used any of our builds. Put on one zero, their energies agreed within 0.13 meV per atom in nine of ten, but about one magnetic run in fifty ended in another state."}, "notes": ["The moments are spins alone, and a site's is that within a sphere whose radius is about 0.4 of its atom's shortest bond.", "In our tests on five chlorides and bromides, the gap in r²SCAN with a U was up to 1.5 eV too narrow. We have tested no fluoride, whose gap may be several eV too narrow.", "With a U, an order of the d orbitals can distort a crystal far more than it really does."], "caution": "Some of these results are doubtful; see the notes after them.", "structure": {"cell": {"a": 8.232}, "sites": [["Rb", "8c", 0.25, 0.25, 0.25], ["Zn", "4a", 0, 0, 0], ["Co", "4b", 0.5, 0.5, 0.5], ["F", "24e", 0.2491, 0, 0]], "relaxed_in": "r²SCAN+U (U = 2.3 eV on Co)", "starting_structure": "a calculated one from the Alexandria database"}, "values": {"magnetic_order": "antiferromagnetic", "kind_of_order_is_decided_in_this_method": true, "net_moment_μB_per_formula_unit": 0.0, "site_moments_μB": {"Co": [2.66, -2.66]}, "list_of_orders": [{"order": "the ground state's order (spins opposed in 2/3 of the Co–Co pairs at 5.82 Å)", "energy_meV_per_magnetic_atom": -2.4}, {"order": "spins opposed in half of the Co–Co pairs at 5.82 Å", "energy_meV_per_magnetic_atom": -1.7}, {"order": "parallel spins", "energy_meV_per_magnetic_atom": 0}, {"order": "no moments", "energy_meV_per_magnetic_atom": 2808}]}, "ground_state": {"method": "r²SCAN+U", "program": "dft", "energy_above_hull_meV_per_atom": 2}, "notes_on_the_results": {"notes": ["By their coarse meshes of k-points, the list's energies can be several meV off.", "The crystal's relaxation began in space group I4/mmm with 10 atoms in the primitive cell, and ended within 0.03 Å of the higher symmetry of space group Fm-3m.", "Spins are opposed in 2/3 of the Co–Co pairs at 5.82 Å and in none at 8.23 Å. The spins form alternating (001) layers, 4.1 Å apart.", "This is the lowest state found from four collinear starts. The list's distances and energies, per Co, are from rougher runs with fewer k-points, on the structure relaxed from parallel spins. With the two compared states relaxed and with the full k-points, this state lies 2.4 meV per Co below parallel spins. In the list, the state at +2808 is a metal.", "The electrons with a U may settle in several states, and this is the lowest that a search found in this cell. The orbitals with a U have less symmetry than the starting structure, and the atoms were free to follow. A run that starts from free atoms' orbitals, with high parallel spins, ends instead in another insulating state. That lies 9 meV per atom above the lowest state that a search of the orbitals finds, with both on a starting guess that a learned potential had relaxed and DFT hadn't."]}}